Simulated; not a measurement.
{"formula": "V3RuIr6", "space_group": "P2_1/m", "property": "Mössbauer parameters", "of": {"nucleus": "99Ru"}, "method": {"name": "r²SCAN", "program": "dft", "known_error": "In our tests its isomer shifts missed 11 measured ones by 0.06 mm/s on average, of a range of 1.9."}, "notes": ["The parameters are for atoms at rest. Velocities are for the γ ray of 89.4 keV. The coupling is eQVzz, for the excited level's tabulated quadrupole moment Q of +231 mb (Stone, IAEA, INDC(NDS)-0833, 2021).", "The hyperfine field rests on the calculated magnetic order, leaves out its orbital and dipolar parts, which can be as large, and isn't given as a value. In our tests on two oxides, with parallel spins, it was 0.9 and 2.9 times the measured one.", "The isomer shift is against Ru metal, from the density at the nucleus by a straight line that is fitted to the measured shifts of 11 sites. Four of those are complex ions, which we calculated in salts of our own choice. We haven't compared this nucleus's calculated couplings with measured ones.", "Spin–orbit coupling is left out, which can move the gradients at and beside Ir. In our tests it moved some heavy elements' by next to nothing, and Bi's in Bi₂Se₃ by over half.", "The gradients are those of the magnetic state, whose order, uneven filling of the orbitals or slight distortion can give a site a gradient or an asymmetry that the structure's symmetry forbids.", "The remaining notes are on the crystal's structure and ground state.", "r²SCAN can give a metal moments that are too large, or that the real one lacks, and can choose the wrong order."], "caution": "The crystal's structure or ground state is in some doubt; see the notes after the results.", "structure": {"cell": {"a": 7.201, "b": 4.318, "c": 9.383, "beta": 109.27}, "sites": [["V", "2e", 0.0881, 0.25, 0.2329], ["V", "2e", 0.3012, 0.25, 0.0316], ["V", "2e", 0.6942, 0.25, 0.6306], ["Ru", "2e", 0.9036, 0.25, 0.4338], ["Ir", "2e", 0.0968, 0.25, 0.7318], ["Ir", "2e", 0.2961, 0.25, 0.531], ["Ir", "2e", 0.4948, 0.25, 0.3303], ["Ir", "2e", 0.5005, 0.25, 0.8335], ["Ir", "2e", 0.6997, 0.25, 0.1319], ["Ir", "2e", 0.8921, 0.25, 0.929]], "relaxed_in": "r²SCAN", "starting_structure": "a calculated one from the Alexandria database"}, "values": {"sites": {"Ru": {"isomer_shift_mm_per_s": -0.05, "quadrupole_coupling_mm_per_s": -0.24, "Vzz_1e21_V_per_m2": -3.12, "asymmetry": 0.53, "Vzz_axis": "along b", "contact_hyperfine_field_T": null}}}, "ground_state": {"method": "r²SCAN", "program": "dft", "energy_above_hull_meV_per_atom": 30, "magnetic_order": "ferromagnetic", "kind_of_order_is_decided_in_this_method": false}, "notes_on_the_results": {"notes": ["At Ru the calculation gives a contact hyperfine field of +0.2 T, counted as positive along the crystal's net spin moment.", "By Löwdin's projections, Ru's d orbitals hold 7.25 electrons, and dxy + dx²−y² − (dxz + dyz)/2 − dz² is +0.03, with z along the axis of Vzz. These counts move charge from anions to cations, so they compare only between sites with like neighbours, and to about 0.03 electron. A positive imbalance makes Vzz more positive, but uneven p orbitals, which aren't counted, often outweigh it.", "The remaining notes are on the crystal's structure and ground state.", "The magnetic order is undecided, since the lowest states are too close to rank with confidence."]}, "run_times": {"this_property": ["r²SCAN single point with electric field gradients, 2 runs (20 atoms, spin-polarised): 2.0 min (320 k-points) and 2.9 min (700 k-points) on 16 vCPUs (Intel Xeon).", "r²SCAN single point (20 atoms, 320 k-points, spin-polarised): 3.0 min on 16 vCPUs (Intel Xeon).", "Together these used 2.1 vCPU-hours."]}}